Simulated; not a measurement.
{"series": "dissociative adsorption, as the crystal changes (reaction: Si₃H₈(g) → Si₃H₇* + H*; face: (001)-2×1; cover of the other sites: none; site: neighbouring atoms of two dimers in one row)", "what_changes": "the crystal", "about": "These values are gathered from the members' own records, and the series may have further members that aren't given here. A pair of members is compared in the methods that have both. The methods disagree on it if two put it in opposite orders, each by more than any stated margin, and it's otherwise too close to tell if one is within that margin. Signs are counted likewise. A percentage is null where the mean size is within the margin. Agreement between methods doesn't show that they're right.", "quantities": [{"quantity": "the barrier from the lowest earlier minimum on the surface to the saddle, in eV", "methods_and_checks": ["Plane-wave PAW DFT on slabs in the DFT code, with no zero-point terms. A learned potential proposed the structures, r²SCAN+rVV10 converged them, and any other method is a single point on those. This sort of step missed our check against measurements. Against 3 measured activation energies of hydrides' and HCl's sticking on Si(001) and Ge(001), with zero-point terms added and the lowest of our mechanisms for each, r²SCAN+rVV10 was off by 0.33 eV on average (98% of their mean size), and too low in each. On the same structures the error was 0.26 eV (77%) in HSE06-D3(BJ), 0.21 eV (62%) in rev-vdW-DF2, 0.19 eV (57%) in RPBE. An apparent activation energy of sticking is only a rough measure of the saddle's energy from the gas. RPBE has no dispersion term, so can put a state that dispersion binds, as it does a large adsorbed molecule, far too high. The methods' agreement is therefore also counted without it."], "members": [{"member": "Ge, at neighbouring atoms of two dimers in one row (bare Ge and bare Ge)", "r²SCAN+rVV10": 0.56, "HSE06-D3(BJ)": 0.7, "rev-vdW-DF2": 0.47, "RPBE": 0.12}, {"member": "Si, at neighbouring atoms of two dimers in one row (bare Si and bare Si)", "note": "Its own record lists a doubt.", "r²SCAN+rVV10": 0.28, "HSE06-D3(BJ)": 0.32, "rev-vdW-DF2": 0.28, "RPBE": 0.27}], "agreement": {"margin": 0.03, "all methods but RPBE": {"on_each_member's_sign": {"agree": 2, "disagree": 0}, "on_each_pair's_order": {"agree": 1, "disagree": 0}}, "all methods": {"on_each_member's_sign": {"agree": 2, "disagree": 0}, "on_each_pair's_order": {"agree": 0, "disagree": 1}}, "HSE06-D3(BJ) against r²SCAN+rVV10": {"on_each_member's_sign": {"agree": 2, "disagree": 0}, "on_each_pair's_order": {"agree": 1, "disagree": 0}, "mean_difference": 0.09, "mean_absolute_difference_as_percent_of_the_mean_size": 21.4, "mean_absolute_difference_in_changes_between_members_as_percent_of_their_mean_size": 35.7}, "rev-vdW-DF2 against r²SCAN+rVV10": {"on_each_member's_sign": {"agree": 2, "disagree": 0}, "on_each_pair's_order": {"agree": 1, "disagree": 0}, "mean_difference": -0.045, "mean_absolute_difference_as_percent_of_the_mean_size": 10.7, "mean_absolute_difference_in_changes_between_members_as_percent_of_their_mean_size": 32.1}, "RPBE against r²SCAN+rVV10": {"on_each_member's_sign": {"agree": 2, "disagree": 0}, "on_each_pair's_order": {"agree": 0, "disagree": 1}, "mean_difference": -0.225, "mean_absolute_difference_as_percent_of_the_mean_size": 53.6, "mean_absolute_difference_in_changes_between_members_as_percent_of_their_mean_size": 153.6}}}, {"quantity": "the largest rise on the whole way from the reactants to the products, any desorption included, in eV", "methods_and_checks": ["Plane-wave PAW DFT on slabs in the DFT code, with no zero-point terms. A learned potential proposed the structures, r²SCAN+rVV10 converged them, and any other method is a single point on those. This sort of step missed our check against measurements. Against 3 measured activation energies of hydrides' and HCl's sticking on Si(001) and Ge(001), with zero-point terms added and the lowest of our mechanisms for each, r²SCAN+rVV10 was off by 0.33 eV on average (98% of their mean size), and too low in each. On the same structures the error was 0.26 eV (77%) in HSE06-D3(BJ), 0.21 eV (62%) in rev-vdW-DF2, 0.19 eV (57%) in RPBE. An apparent activation energy of sticking is only a rough measure of the saddle's energy from the gas. RPBE has no dispersion term, so can put a state that dispersion binds, as it does a large adsorbed molecule, far too high. The methods' agreement is therefore also counted without it."], "members": [{"member": "Ge, at neighbouring atoms of two dimers in one row (bare Ge and bare Ge)", "r²SCAN+rVV10": 0.56, "HSE06-D3(BJ)": 0.7, "rev-vdW-DF2": 0.47, "RPBE": 0.78}, {"member": "Si, at neighbouring atoms of two dimers in one row (bare Si and bare Si)", "note": "Its own record lists a doubt.", "r²SCAN+rVV10": 0.28, "HSE06-D3(BJ)": 0.32, "rev-vdW-DF2": 0.28, "RPBE": 0.45}], "agreement": {"margin": 0.03, "all methods but RPBE": {"on_each_member's_sign": {"agree": 2, "disagree": 0}, "on_each_pair's_order": {"agree": 1, "disagree": 0}}, "all methods": {"on_each_member's_sign": {"agree": 2, "disagree": 0}, "on_each_pair's_order": {"agree": 1, "disagree": 0}}, "HSE06-D3(BJ) against r²SCAN+rVV10": {"on_each_member's_sign": {"agree": 2, "disagree": 0}, "on_each_pair's_order": {"agree": 1, "disagree": 0}, "mean_difference": 0.09, "mean_absolute_difference_as_percent_of_the_mean_size": 21.4, "mean_absolute_difference_in_changes_between_members_as_percent_of_their_mean_size": 35.7}, "rev-vdW-DF2 against r²SCAN+rVV10": {"on_each_member's_sign": {"agree": 2, "disagree": 0}, "on_each_pair's_order": {"agree": 1, "disagree": 0}, "mean_difference": -0.045, "mean_absolute_difference_as_percent_of_the_mean_size": 10.7, "mean_absolute_difference_in_changes_between_members_as_percent_of_their_mean_size": 32.1}, "RPBE against r²SCAN+rVV10": {"on_each_member's_sign": {"agree": 2, "disagree": 0}, "on_each_pair's_order": {"agree": 1, "disagree": 0}, "mean_difference": 0.195, "mean_absolute_difference_as_percent_of_the_mean_size": 46.4, "mean_absolute_difference_in_changes_between_members_as_percent_of_their_mean_size": 17.9}}}, {"quantity": "the saddle's energy from the gas, in eV", "methods_and_checks": ["Plane-wave PAW DFT on slabs in the DFT code, with no zero-point terms. A learned potential proposed the structures, r²SCAN+rVV10 converged them, and any other method is a single point on those. This sort of step missed our check against measurements. Against 3 measured activation energies of hydrides' and HCl's sticking on Si(001) and Ge(001), with zero-point terms added and the lowest of our mechanisms for each, r²SCAN+rVV10 was off by 0.33 eV on average (98% of their mean size), and too low in each. On the same structures the error was 0.26 eV (77%) in HSE06-D3(BJ), 0.21 eV (62%) in rev-vdW-DF2, 0.19 eV (57%) in RPBE. An apparent activation energy of sticking is only a rough measure of the saddle's energy from the gas. RPBE has no dispersion term, so can put a state that dispersion binds, as it does a large adsorbed molecule, far too high. The methods' agreement is therefore also counted without it."], "members": [{"member": "Ge, at neighbouring atoms of two dimers in one row (bare Ge and bare Ge)", "r²SCAN+rVV10": -0.22, "HSE06-D3(BJ)": -0.4, "rev-vdW-DF2": -0.12, "RPBE": 0.78}, {"member": "Si, at neighbouring atoms of two dimers in one row (bare Si and bare Si)", "note": "Its own record lists a doubt.", "r²SCAN+rVV10": -0.49, "HSE06-D3(BJ)": -0.72, "rev-vdW-DF2": -0.5, "RPBE": 0.45}], "agreement": {"margin": 0.03, "all methods but RPBE": {"on_each_member's_sign": {"agree": 2, "disagree": 0}, "on_each_pair's_order": {"agree": 1, "disagree": 0}}, "all methods": {"on_each_member's_sign": {"agree": 0, "disagree": 2}, "on_each_pair's_order": {"agree": 1, "disagree": 0}}, "HSE06-D3(BJ) against r²SCAN+rVV10": {"on_each_member's_sign": {"agree": 2, "disagree": 0}, "on_each_pair's_order": {"agree": 1, "disagree": 0}, "mean_difference": -0.205, "mean_absolute_difference_as_percent_of_the_mean_size": 57.7, "mean_absolute_difference_in_changes_between_members_as_percent_of_their_mean_size": 18.5}, "rev-vdW-DF2 against r²SCAN+rVV10": {"on_each_member's_sign": {"agree": 2, "disagree": 0}, "on_each_pair's_order": {"agree": 1, "disagree": 0}, "mean_difference": 0.045, "mean_absolute_difference_as_percent_of_the_mean_size": 15.5, "mean_absolute_difference_in_changes_between_members_as_percent_of_their_mean_size": 40.7}, "RPBE against r²SCAN+rVV10": {"on_each_member's_sign": {"agree": 0, "disagree": 2}, "on_each_pair's_order": {"agree": 1, "disagree": 0}, "mean_difference": 0.97, "mean_absolute_difference_as_percent_of_the_mean_size": 273.2, "mean_absolute_difference_in_changes_between_members_as_percent_of_their_mean_size": 22.2}}}, {"quantity": "the adsorption energy, in eV", "methods_and_checks": ["Plane-wave PAW DFT on slabs in the DFT code, with no zero-point terms. A learned potential proposed the structures, r²SCAN+rVV10 converged them, and any other method is a single point on those. This sort of step missed our check against measurements. Against 3 measured activation energies of hydrides' and HCl's sticking on Si(001) and Ge(001), with zero-point terms added and the lowest of our mechanisms for each, r²SCAN+rVV10 was off by 0.33 eV on average (98% of their mean size), and too low in each. On the same structures the error was 0.26 eV (77%) in HSE06-D3(BJ), 0.21 eV (62%) in rev-vdW-DF2, 0.19 eV (57%) in RPBE. An apparent activation energy of sticking is only a rough measure of the saddle's energy from the gas. RPBE has no dispersion term, so can put a state that dispersion binds, as it does a large adsorbed molecule, far too high. The methods' agreement is therefore also counted without it."], "members": [{"member": "Ge, at neighbouring atoms of two dimers in one row (bare Ge and bare Ge)", "r²SCAN+rVV10": -0.79, "HSE06-D3(BJ)": -1.09, "rev-vdW-DF2": -0.6, "RPBE": 0.67}, {"member": "Si, at neighbouring atoms of two dimers in one row (bare Si and bare Si)", "note": "Its own record lists a doubt.", "r²SCAN+rVV10": -0.78, "HSE06-D3(BJ)": -1.04, "rev-vdW-DF2": -0.78, "RPBE": 0.18}], "agreement": {"margin": 0.03, "all methods but RPBE": {"on_each_member's_sign": {"agree": 2, "disagree": 0}, "on_each_pair's_order": {"agree": 0, "disagree": 1}}, "all methods": {"on_each_member's_sign": {"agree": 0, "disagree": 2}, "on_each_pair's_order": {"agree": 0, "disagree": 1}}, "HSE06-D3(BJ) against r²SCAN+rVV10": {"on_each_member's_sign": {"agree": 2, "disagree": 0}, "on_each_pair's_order": {"agree": 0, "disagree": 0, "too_close_to_tell": 1}, "mean_difference": -0.28, "mean_absolute_difference_as_percent_of_the_mean_size": 35.7, "mean_absolute_difference_in_changes_between_members_as_percent_of_their_mean_size": null}, "rev-vdW-DF2 against r²SCAN+rVV10": {"on_each_member's_sign": {"agree": 2, "disagree": 0}, "on_each_pair's_order": {"agree": 0, "disagree": 0, "too_close_to_tell": 1}, "mean_difference": 0.095, "mean_absolute_difference_as_percent_of_the_mean_size": 12.1, "mean_absolute_difference_in_changes_between_members_as_percent_of_their_mean_size": null}, "RPBE against r²SCAN+rVV10": {"on_each_member's_sign": {"agree": 0, "disagree": 2}, "on_each_pair's_order": {"agree": 0, "disagree": 0, "too_close_to_tell": 1}, "mean_difference": 1.21, "mean_absolute_difference_as_percent_of_the_mean_size": 154.1, "mean_absolute_difference_in_changes_between_members_as_percent_of_their_mean_size": null}}}, {"quantity": "the reaction energy, in eV", "methods_and_checks": ["Plane-wave PAW DFT on slabs in the DFT code, with no zero-point terms. A learned potential proposed the structures, r²SCAN+rVV10 converged them, and any other method is a single point on those. This sort of step missed our check against measurements. Against 3 measured activation energies of hydrides' and HCl's sticking on Si(001) and Ge(001), with zero-point terms added and the lowest of our mechanisms for each, r²SCAN+rVV10 was off by 0.33 eV on average (98% of their mean size), and too low in each. On the same structures the error was 0.26 eV (77%) in HSE06-D3(BJ), 0.21 eV (62%) in rev-vdW-DF2, 0.19 eV (57%) in RPBE. An apparent activation energy of sticking is only a rough measure of the saddle's energy from the gas. RPBE has no dispersion term, so can put a state that dispersion binds, as it does a large adsorbed molecule, far too high. The methods' agreement is therefore also counted without it."], "members": [{"member": "Ge, at neighbouring atoms of two dimers in one row (bare Ge and bare Ge)", "r²SCAN+rVV10": -1.81, "HSE06-D3(BJ)": -2.01, "rev-vdW-DF2": -1.38, "RPBE": -0.39}, {"member": "Si, at neighbouring atoms of two dimers in one row (bare Si and bare Si)", "note": "Its own record lists a doubt.", "r²SCAN+rVV10": -2.54, "HSE06-D3(BJ)": -2.65, "rev-vdW-DF2": -2.13, "RPBE": -1.36}], "agreement": {"margin": 0.03, "all methods but RPBE": {"on_each_member's_sign": {"agree": 2, "disagree": 0}, "on_each_pair's_order": {"agree": 1, "disagree": 0}}, "all methods": {"on_each_member's_sign": {"agree": 2, "disagree": 0}, "on_each_pair's_order": {"agree": 1, "disagree": 0}}, "HSE06-D3(BJ) against r²SCAN+rVV10": {"on_each_member's_sign": {"agree": 2, "disagree": 0}, "on_each_pair's_order": {"agree": 1, "disagree": 0}, "mean_difference": -0.155, "mean_absolute_difference_as_percent_of_the_mean_size": 7.1, "mean_absolute_difference_in_changes_between_members_as_percent_of_their_mean_size": 12.3}, "rev-vdW-DF2 against r²SCAN+rVV10": {"on_each_member's_sign": {"agree": 2, "disagree": 0}, "on_each_pair's_order": {"agree": 1, "disagree": 0}, "mean_difference": 0.42, "mean_absolute_difference_as_percent_of_the_mean_size": 19.3, "mean_absolute_difference_in_changes_between_members_as_percent_of_their_mean_size": 2.7}, "RPBE against r²SCAN+rVV10": {"on_each_member's_sign": {"agree": 2, "disagree": 0}, "on_each_pair's_order": {"agree": 1, "disagree": 0}, "mean_difference": 1.3, "mean_absolute_difference_as_percent_of_the_mean_size": 59.8, "mean_absolute_difference_in_changes_between_members_as_percent_of_their_mean_size": 32.9}}}]}